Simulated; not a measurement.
{"series": "2 F, at the vacancy that N253 leaves in a stack of Si₃N₄ on the polar faces of Al₀.₂₅Ga₀.₇₅N, and in stacks of the same bonding, by the channel's share of Al", "what_changes": "the channel's share of Al", "about": "These values are gathered from the members' own records, and the series may have further members that aren't given here. A pair of members is compared in the methods that have both. The methods disagree on it if two put it in opposite orders, each by more than any stated margin, and it's otherwise too close to tell if one is within that margin. Signs are counted likewise. A percentage is null where the mean size is within the margin. Agreement between methods doesn't show that they're right.", "quantities": [{"quantity": "the binding energy against the free atoms or radicals, in eV, with the Fermi level at mid-gap in the material that each member names", "methods_and_checks": [{"for": ["0%: a vacancy of N, with GaN"], "about": "Plane-wave PAW DFT, with waves that fade out about a cutoff of 510 eV and end at 561, the one k-point (¼, ¼, ¼) and 0.01 eV of Gaussian smearing. The meta-GGA r²SCAN and the screened hybrid HSE06 each relaxed all the atoms, at a fixed lattice. The learned potential PET-MAD proposed the forms. Each defect is in its lowest held charge, and a group such as OH is whole unless a note says otherwise. A layer's band edges are calculated apart, in the same functional on a k-mesh, and lined up by the potential at its inner atoms. They are the bulk material's, and lack a thin layer's confinement, though a monolayer's are those of the lone sheet. A crystal's have r²SCAN's shift from spin–orbit coupling, which nothing else has, and a glass's lie in the tails of its bands. Against 10 measured activation energies of H₂'s reaction with dangling bonds and of the H's loss, with zero-point terms, HSE06 was 0.35 eV off on average (16% of their size). That missed our marks, but beat predicting no change between like cases. The others' mean misses were: HISS 0.36 eV (17%), r²SCAN 0.39 eV (18%). At the Si and Ge of a channel, its barriers counted from H₂ in the gas were on average 0.33 eV too low (21%), and its energies to free an H atom 0.48 eV too high (18%). Some of the measured barriers count from H₂ dissolved in the oxide, which could move that first error by 0.1 eV (6%) either way. Those are all in Si, SiGe, SiC or SiO₂, and no other material's, passivant's or step's energy was checked. r²SCAN's anharmonic X–H stretches were on average 2.6% from 12 measured ones, some of them on free surfaces. That failed our check, as it did no better between like cases than predicting no change. Against 10 measured levels of dangling bonds at Si and SiC under SiO₂, HSE06 was 0.58 eV off on average (28% of the gap). That failed our check, as it did no better between like cases than predicting no change. On Si its +1/0 levels were on average 0.31 eV too low (28%), and its 0/−1 levels 0.13 eV too high (12%). On SiC those of a C adatom over a second-layer C, which may not be the measured centre, were 2.01 eV too high (62%). On the hollow site, which was tried afterwards, its +1/0 level was 0.43 eV too low (13%), and its 0/−1 level 0.92 eV too high (28%). Against 46 measured levels of main-group defects in bulk crystals, placed in the middle of such stacks' channels, HSE06 gave a value for 43, and was 0.13 eV off on average (7% of the gap). That missed our marks, but beat predicting no change between like cases. Against 24 measured levels of transition metals placed likewise, HSE06 was 0.18 eV off on average (13% of the gap). That passed our check. Against 9 measured levels in insulators, which are less surely assigned, HSE06 gave a value for 7, and was 0.54 eV off on average (8% of the insulator's calculated gap), mostly too low. That missed our marks, but beat predicting no change between like cases. Against 36 measured valence offsets at insulators, HSE06 was 0.73 eV off on average (36% of their size), mostly too low. That missed our marks, but beat predicting no change between like cases. HSE06's isotropic hyperfine couplings were a median of 22% from 9 measured ones. That missed our marks, but beat predicting no change between like cases. For Si₃N₄ on the polar faces of GaN, the HSE06 barrier for holes from amorphous Si₃N₄ into GaN, at its (0001) face, is 0.10 eV (23%) over the median of 4 laboratories' measurements, which span 1.6 eV. For Si₃N₄ on the polar faces of GaN, the HSE06 barrier for holes from GaN into amorphous Si₃N₄, at its (000-1) face, is 0.51 eV (11% of the latter layer's calculated gap) under the median of 2 laboratories' measurements. At the nitride's K centre (a dangling bond on Si with three N behind it), HSE06 had the neutral's spin on that Si, as measured, at 6 of 6 sites, and the measured negative U at 2 of 6 sites (with no value at 1). The mean of its two levels was 1.22 eV too low (27% of the gap). This is no independent check. "}, {"for": ["25%: a vacancy of N, with Al₀.₂₅Ga₀.₇₅N"], "about": "Plane-wave PAW DFT, with waves that fade out about a cutoff of 510 eV and end at 561, the one k-point (¼, ¼, ¼) and 0.01 eV of Gaussian smearing. The meta-GGA r²SCAN and the screened hybrid HSE06 each relaxed all the atoms, at a fixed lattice. The learned potential PET-MAD proposed the forms. Each defect is in its lowest held charge, and a group such as OH is whole unless a note says otherwise. A layer's band edges are calculated apart, in the same functional on a k-mesh, and lined up by the potential at its inner atoms. They are the bulk material's, and lack a thin layer's confinement, though a monolayer's are those of the lone sheet. A crystal's have r²SCAN's shift from spin–orbit coupling, which nothing else has, and a glass's lie in the tails of its bands. Against 10 measured activation energies of H₂'s reaction with dangling bonds and of the H's loss, with zero-point terms, HSE06 was 0.35 eV off on average (16% of their size). That missed our marks, but beat predicting no change between like cases. The others' mean misses were: HISS 0.36 eV (17%), r²SCAN 0.39 eV (18%). At the Si and Ge of a channel, its barriers counted from H₂ in the gas were on average 0.33 eV too low (21%), and its energies to free an H atom 0.48 eV too high (18%). Some of the measured barriers count from H₂ dissolved in the oxide, which could move that first error by 0.1 eV (6%) either way. Those are all in Si, SiGe, SiC or SiO₂, and no other material's, passivant's or step's energy was checked. r²SCAN's anharmonic X–H stretches were on average 2.6% from 12 measured ones, some of them on free surfaces. That failed our check, as it did no better between like cases than predicting no change. Against 10 measured levels of dangling bonds at Si and SiC under SiO₂, HSE06 was 0.58 eV off on average (28% of the gap). That failed our check, as it did no better between like cases than predicting no change. On Si its +1/0 levels were on average 0.31 eV too low (28%), and its 0/−1 levels 0.13 eV too high (12%). On SiC those of a C adatom over a second-layer C, which may not be the measured centre, were 2.01 eV too high (62%). On the hollow site, which was tried afterwards, its +1/0 level was 0.43 eV too low (13%), and its 0/−1 level 0.92 eV too high (28%). Against 46 measured levels of main-group defects in bulk crystals, placed in the middle of such stacks' channels, HSE06 gave a value for 43, and was 0.13 eV off on average (7% of the gap). That missed our marks, but beat predicting no change between like cases. Against 24 measured levels of transition metals placed likewise, HSE06 was 0.18 eV off on average (13% of the gap). That passed our check. Against 9 measured levels in insulators, which are less surely assigned, HSE06 gave a value for 7, and was 0.54 eV off on average (8% of the insulator's calculated gap), mostly too low. That missed our marks, but beat predicting no change between like cases. Against 36 measured valence offsets at insulators, HSE06 was 0.73 eV off on average (36% of their size), mostly too low. That missed our marks, but beat predicting no change between like cases. HSE06's isotropic hyperfine couplings were a median of 22% from 9 measured ones. That missed our marks, but beat predicting no change between like cases. For Si₃N₄ on the polar faces of Al₀.₂₅Ga₀.₇₅N, the HSE06 barrier for holes from Al₀.₂₅Ga₀.₇₅N into amorphous Si₃N₄, at its (0001) face, is 0.83 eV (19% of the latter layer's calculated gap) under one laboratory's measurement. For Si₃N₄ on the polar faces of Al₀.₂₅Ga₀.₇₅N, the HSE06 barrier for electrons from Al₀.₂₅Ga₀.₇₅N into amorphous Si₃N₄, at its (0001) face, is 0.70 eV (94%) over one laboratory's measurement. At the nitride's K centre (a dangling bond on Si with three N behind it), HSE06 had the neutral's spin on that Si, as measured, at 6 of 6 sites, and the measured negative U at 2 of 6 sites (with no value at 1). The mean of its two levels was 1.22 eV too low (27% of the gap). This is no independent check. "}], "members": [{"member": "0%: a vacancy of N, with GaN", "note": "At mid-gap HSE06 has the charge +1 when bare, and +1 with the passivant.", "HSE06": 10.04, "HISS": 10.56, "r²SCAN": 10.51}, {"member": "25%: a vacancy of N, with Al₀.₂₅Ga₀.₇₅N", "note": "At mid-gap HSE06 has the charge +1 when bare, and +1 with the passivant.", "HSE06": 9.95, "HISS": 10.46, "r²SCAN": 10.43}], "agreement": {"margin": 0.05, "all methods": {"on_each_member's_sign": {"agree": 2, "disagree": 0}, "on_each_pair's_order": {"agree": 1, "disagree": 0}}, "HISS against HSE06": {"on_each_member's_sign": {"agree": 2, "disagree": 0}, "on_each_pair's_order": {"agree": 1, "disagree": 0}, "mean_difference": 0.515, "mean_absolute_difference_as_percent_of_the_mean_size": 5.2, "mean_absolute_difference_in_changes_between_members_as_percent_of_their_mean_size": 11.1}, "r²SCAN against HSE06": {"on_each_member's_sign": {"agree": 2, "disagree": 0}, "on_each_pair's_order": {"agree": 1, "disagree": 0}, "mean_difference": 0.475, "mean_absolute_difference_as_percent_of_the_mean_size": 4.8, "mean_absolute_difference_in_changes_between_members_as_percent_of_their_mean_size": 11.1}}}, {"quantity": "the energy that passivation takes up, in eV, with atoms exchanged with their elements and the Fermi level at mid-gap in the material that each member names", "methods_and_checks": [{"for": ["0%: a vacancy of N, with GaN"], "about": "Plane-wave PAW DFT, with waves that fade out about a cutoff of 510 eV and end at 561, the one k-point (¼, ¼, ¼) and 0.01 eV of Gaussian smearing. The meta-GGA r²SCAN and the screened hybrid HSE06 each relaxed all the atoms, at a fixed lattice. The learned potential PET-MAD proposed the forms. Each defect is in its lowest held charge, and a group such as OH is whole unless a note says otherwise. A layer's band edges are calculated apart, in the same functional on a k-mesh, and lined up by the potential at its inner atoms. They are the bulk material's, and lack a thin layer's confinement, though a monolayer's are those of the lone sheet. A crystal's have r²SCAN's shift from spin–orbit coupling, which nothing else has, and a glass's lie in the tails of its bands. Against 10 measured activation energies of H₂'s reaction with dangling bonds and of the H's loss, with zero-point terms, HSE06 was 0.35 eV off on average (16% of their size). That missed our marks, but beat predicting no change between like cases. The others' mean misses were: HISS 0.36 eV (17%), r²SCAN 0.39 eV (18%). At the Si and Ge of a channel, its barriers counted from H₂ in the gas were on average 0.33 eV too low (21%), and its energies to free an H atom 0.48 eV too high (18%). Some of the measured barriers count from H₂ dissolved in the oxide, which could move that first error by 0.1 eV (6%) either way. Those are all in Si, SiGe, SiC or SiO₂, and no other material's, passivant's or step's energy was checked. r²SCAN's anharmonic X–H stretches were on average 2.6% from 12 measured ones, some of them on free surfaces. That failed our check, as it did no better between like cases than predicting no change. Against 10 measured levels of dangling bonds at Si and SiC under SiO₂, HSE06 was 0.58 eV off on average (28% of the gap). That failed our check, as it did no better between like cases than predicting no change. On Si its +1/0 levels were on average 0.31 eV too low (28%), and its 0/−1 levels 0.13 eV too high (12%). On SiC those of a C adatom over a second-layer C, which may not be the measured centre, were 2.01 eV too high (62%). On the hollow site, which was tried afterwards, its +1/0 level was 0.43 eV too low (13%), and its 0/−1 level 0.92 eV too high (28%). Against 46 measured levels of main-group defects in bulk crystals, placed in the middle of such stacks' channels, HSE06 gave a value for 43, and was 0.13 eV off on average (7% of the gap). That missed our marks, but beat predicting no change between like cases. Against 24 measured levels of transition metals placed likewise, HSE06 was 0.18 eV off on average (13% of the gap). That passed our check. Against 9 measured levels in insulators, which are less surely assigned, HSE06 gave a value for 7, and was 0.54 eV off on average (8% of the insulator's calculated gap), mostly too low. That missed our marks, but beat predicting no change between like cases. Against 36 measured valence offsets at insulators, HSE06 was 0.73 eV off on average (36% of their size), mostly too low. That missed our marks, but beat predicting no change between like cases. HSE06's isotropic hyperfine couplings were a median of 22% from 9 measured ones. That missed our marks, but beat predicting no change between like cases. For Si₃N₄ on the polar faces of GaN, the HSE06 barrier for holes from amorphous Si₃N₄ into GaN, at its (0001) face, is 0.10 eV (23%) over the median of 4 laboratories' measurements, which span 1.6 eV. For Si₃N₄ on the polar faces of GaN, the HSE06 barrier for holes from GaN into amorphous Si₃N₄, at its (000-1) face, is 0.51 eV (11% of the latter layer's calculated gap) under the median of 2 laboratories' measurements. At the nitride's K centre (a dangling bond on Si with three N behind it), HSE06 had the neutral's spin on that Si, as measured, at 6 of 6 sites, and the measured negative U at 2 of 6 sites (with no value at 1). The mean of its two levels was 1.22 eV too low (27% of the gap). This is no independent check. "}, {"for": ["25%: a vacancy of N, with Al₀.₂₅Ga₀.₇₅N"], "about": "Plane-wave PAW DFT, with waves that fade out about a cutoff of 510 eV and end at 561, the one k-point (¼, ¼, ¼) and 0.01 eV of Gaussian smearing. The meta-GGA r²SCAN and the screened hybrid HSE06 each relaxed all the atoms, at a fixed lattice. The learned potential PET-MAD proposed the forms. Each defect is in its lowest held charge, and a group such as OH is whole unless a note says otherwise. A layer's band edges are calculated apart, in the same functional on a k-mesh, and lined up by the potential at its inner atoms. They are the bulk material's, and lack a thin layer's confinement, though a monolayer's are those of the lone sheet. A crystal's have r²SCAN's shift from spin–orbit coupling, which nothing else has, and a glass's lie in the tails of its bands. Against 10 measured activation energies of H₂'s reaction with dangling bonds and of the H's loss, with zero-point terms, HSE06 was 0.35 eV off on average (16% of their size). That missed our marks, but beat predicting no change between like cases. The others' mean misses were: HISS 0.36 eV (17%), r²SCAN 0.39 eV (18%). At the Si and Ge of a channel, its barriers counted from H₂ in the gas were on average 0.33 eV too low (21%), and its energies to free an H atom 0.48 eV too high (18%). Some of the measured barriers count from H₂ dissolved in the oxide, which could move that first error by 0.1 eV (6%) either way. Those are all in Si, SiGe, SiC or SiO₂, and no other material's, passivant's or step's energy was checked. r²SCAN's anharmonic X–H stretches were on average 2.6% from 12 measured ones, some of them on free surfaces. That failed our check, as it did no better between like cases than predicting no change. Against 10 measured levels of dangling bonds at Si and SiC under SiO₂, HSE06 was 0.58 eV off on average (28% of the gap). That failed our check, as it did no better between like cases than predicting no change. On Si its +1/0 levels were on average 0.31 eV too low (28%), and its 0/−1 levels 0.13 eV too high (12%). On SiC those of a C adatom over a second-layer C, which may not be the measured centre, were 2.01 eV too high (62%). On the hollow site, which was tried afterwards, its +1/0 level was 0.43 eV too low (13%), and its 0/−1 level 0.92 eV too high (28%). Against 46 measured levels of main-group defects in bulk crystals, placed in the middle of such stacks' channels, HSE06 gave a value for 43, and was 0.13 eV off on average (7% of the gap). That missed our marks, but beat predicting no change between like cases. Against 24 measured levels of transition metals placed likewise, HSE06 was 0.18 eV off on average (13% of the gap). That passed our check. Against 9 measured levels in insulators, which are less surely assigned, HSE06 gave a value for 7, and was 0.54 eV off on average (8% of the insulator's calculated gap), mostly too low. That missed our marks, but beat predicting no change between like cases. Against 36 measured valence offsets at insulators, HSE06 was 0.73 eV off on average (36% of their size), mostly too low. That missed our marks, but beat predicting no change between like cases. HSE06's isotropic hyperfine couplings were a median of 22% from 9 measured ones. That missed our marks, but beat predicting no change between like cases. For Si₃N₄ on the polar faces of Al₀.₂₅Ga₀.₇₅N, the HSE06 barrier for holes from Al₀.₂₅Ga₀.₇₅N into amorphous Si₃N₄, at its (0001) face, is 0.83 eV (19% of the latter layer's calculated gap) under one laboratory's measurement. For Si₃N₄ on the polar faces of Al₀.₂₅Ga₀.₇₅N, the HSE06 barrier for electrons from Al₀.₂₅Ga₀.₇₅N into amorphous Si₃N₄, at its (0001) face, is 0.70 eV (94%) over one laboratory's measurement. At the nitride's K centre (a dangling bond on Si with three N behind it), HSE06 had the neutral's spin on that Si, as measured, at 6 of 6 sites, and the measured negative U at 2 of 6 sites (with no value at 1). The mean of its two levels was 1.22 eV too low (27% of the gap). This is no independent check. "}], "members": [{"member": "0%: a vacancy of N, with GaN", "note": "At mid-gap HSE06 has the charge +1 when bare, and +1 with the passivant.", "HSE06": -8.49, "HISS": -9.26, "r²SCAN": -8.8}, {"member": "25%: a vacancy of N, with Al₀.₂₅Ga₀.₇₅N", "note": "At mid-gap HSE06 has the charge +1 when bare, and +1 with the passivant.", "HSE06": -8.4, "HISS": -9.17, "r²SCAN": -8.71}], "agreement": {"margin": 0.05, "all methods": {"on_each_member's_sign": {"agree": 2, "disagree": 0}, "on_each_pair's_order": {"agree": 1, "disagree": 0}}, "HISS against HSE06": {"on_each_member's_sign": {"agree": 2, "disagree": 0}, "on_each_pair's_order": {"agree": 1, "disagree": 0}, "mean_difference": -0.77, "mean_absolute_difference_as_percent_of_the_mean_size": 9.1, "mean_absolute_difference_in_changes_between_members_as_percent_of_their_mean_size": 0.0}, "r²SCAN against HSE06": {"on_each_member's_sign": {"agree": 2, "disagree": 0}, "on_each_pair's_order": {"agree": 1, "disagree": 0}, "mean_difference": -0.31, "mean_absolute_difference_as_percent_of_the_mean_size": 3.7, "mean_absolute_difference_in_changes_between_members_as_percent_of_their_mean_size": 0.0}}}]}